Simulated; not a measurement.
{"formula": "OsCl3F", "space_group": "Pmma", "property": "relaxed structure and formation energy", "method": {"name": "r²SCAN+rVV10", "program": "dft", "known_error": "On crystals of molecules or chains in our tests, it missed measured formation enthalpies by 0.07 eV per atom and volumes by 3% on average. Its competing phases and elements may have used any of our builds. Put on one zero, their energies agreed within 0.13 meV per atom in nine of ten, but about one magnetic run in fifty ended in another state."}, "notes": ["A learned potential took the relaxation's first steps, and DFT finished it. No distortion of lower symmetry was looked for, except any that an order of spins or orbitals brings, so the crystal may be unstable against one.", "The values with spin–orbit coupling rest on a further run, with no atom moved and the spins started along c. All the others leave it out.", "The hull is built from a list of measured and predicted phases of these elements, in the same method. Most of those were relaxed by a learned potential and then loosely by DFT, which in a few left the potential's cell as it was.", "In our tests the cohesive energies of 22 transition metals missed by 0.4 eV per atom on average, and a compound carries its elements' errors in proportion.", "A label such as Cl1 counts that element's sites, in the structure's order.", "The formation energy is relative to hcp Os, Cl₂ molecules and F₂ molecules.", "Our list of phases has no other structure of this formula, so none was compared.", "Its gap is called direct or indirect in the zone of the magnetic cell, which is twice as large as the crystal's primitive cell and folds its bands.", "Without a U, the gap in r²SCAN+rVV10 of a compound with moments on an open d shell can be several times too narrow.", "With spin–orbit coupling a gap in r²SCAN+rVV10 is usually too narrow, so it needn't be nearer the real one than the gap without.", "The magnetic orders were compared without spin–orbit coupling, which is strong on Os, and can change which is lowest.", "r²SCAN+rVV10 can choose the wrong magnetic order, or give one to a crystal that really has none."], "caution": "Some of these results are doubtful; see the notes after them.", "values": {"formation_energy_eV_per_atom": -0.985, "energy_above_hull_meV_per_atom": 8, "cohesive_energy_eV_per_atom": 3.67, "band_gap_eV": 1.12, "gap_is_direct": true, "least_direct_gap_eV": 1.12, "density_g_per_cm3": 5.12, "volume_Å3_per_atom": 20.48, "magnetic_order": "antiferromagnetic", "kind_of_order_is_decided_in_this_method": true, "net_moment_μB_per_formula_unit": 0.0, "formation_energy_with_spin_orbit_eV_per_atom": -0.984, "band_gap_with_spin_orbit_eV": 0.82, "dimensions_of_bonding": 1, "is_polar": false, "nearest_neighbours_Å": {"Os–F": 1.9, "Os–Cl": 2.24}, "neighbours": {"Os": "1 F at 1.90 Å and 5 Cl (1 at 2.24 and 4 at 2.37 Å) [OsFCl₅ octahedron, angles 83 to 97°]", "Cl1": "1 Os at 2.24 Å", "Cl2": "2 Os at 2.37 Å (97° apart)", "F": "1 Os at 1.90 Å"}, "shortest_distances_of_other_pairs_Å": {"Os–Os": 3.55}, "lowest_mixture_of_other_formulas": [{"formula": "OsCl4", "space_group": "Cmmm", "share_of_atoms": 0.5, "formation_energy_eV_per_atom": -0.676, "structure_is_from": "the Materials Project"}, {"formula": "OsCl2F2", "space_group": "Cmmm", "share_of_atoms": 0.5, "formation_energy_eV_per_atom": -1.309, "structure_is_from": "Alexandria"}], "energy_above_that_mixture_meV_per_atom": 8}, "structure": {"cell": {"a": 7.122, "b": 3.555, "c": 8.088}, "sites": [["Os", "2e", 0.25, 0, 0.2234], ["Cl", "2e", 0.25, 0, 0.5004], ["Cl", "4j", 0.031, 0.5, 0.2143], ["F", "2e", 0.25, 0, 0.9881]], "relaxed_in": "r²SCAN+rVV10", "before_relaxation": {"source": "a calculated one from the Open Quantum Materials Database", "space_group": "Pmma", "cell": {"a": 7.464, "b": 3.572, "c": 8.364}, "sites": [["Os", "2e", 0.25, 0, 0.2234], ["Cl", "2e", 0.25, 0, 0.492], ["Cl", "4j", 0.0406, 0.5, 0.2143], ["F", "2e", 0.25, 0, 0.9931]]}}, "notes_on_the_results": {"notes": ["Through its 5 Cl and 1 F, Os shares edges with 2 Os.", "The strongest bonds, judged by their lengths, form chains, and the shortest contact between those is Cl–F at 3.14 Å.", "The relaxed crystal is itself among the listed phases, one from OQMD.", "By the formula's charges, its Os has four 5d electrons, and in an octahedron spin–orbit coupling usually leaves such an ion with no moment (J = 0). So the real crystal may well have no moments on Os, and no order of them. In our tests K₂OsBr₆ and Ba₂YIrO₆ kept their moments even with the coupling, though both are really non-magnetic (Warzanowski et al., doi:10.1103/PhysRevB.108.125120, 2023; and Hammerath et al., arXiv:1707.06027, 2017)."]}, "run_times": {"relaxation_and_ground_state": ["The learned potential PET-MAD, first guess at the structure, which DFT may not use (10 atoms): 18 s on 4 vCPUs (AMD EPYC).", "r²SCAN+rVV10 single point, 10 runs: from 5 s (10 atoms, 60 k-points, light settings) to 13 s (20 atoms, 30 k-points, spin-polarised, light settings) on 4 vCPUs (AMD EPYC), summing to 86 s.", "r²SCAN+rVV10 single point, 8 runs (spin-polarised): from 5 s (20 atoms, 32 k-points, light settings) to 16 s (40 atoms, 18 k-points, light settings) on 16 vCPUs, summing to 67 s.", "r²SCAN+rVV10 relaxation, 4 runs (spin-polarised): from 8 s (10 atoms, 192 k-points, 2 steps) to 21 s (10 atoms, 96 k-points, 8 steps) on 16 vCPUs (Intel Xeon), summing to 65 s.", "r²SCAN+rVV10 single point with band energies, 3 runs (20 atoms, spin-polarised): from 10 s (3×3×3 k-mesh, bands at 11 k-points) to 13 s (96 k-points, bands at 12 k-points) on 16 vCPUs, summing to 35 s.", "r²SCAN+rVV10+SOC single point with band energies, 2 runs (20 atoms, 3×3×3 k-mesh): 27 s (bands at 11 k-points) and 32 s (with a search for the band edges over many further k-points) on 16 vCPUs (Intel Xeon).", "Together these used 67 vCPU-minutes."]}}